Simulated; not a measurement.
{"property": "core-level binding energies and their shifts (XPS)", "surface": "GaN(10-10), with one NH₂ on each top Ga and one H on each top N", "species": "What this step leaves on the surface.", "step": "Co-reactant's ligand exchange, on GaN(10-10), with one NH₂ on each top Ga and one H on each top N: first GaMe₃ binds at N–H and loses Me as CH₄; and in this step NH₃ replaces the grafted group's Me with NH₂, releasing CH₄", "equation": "N–GaMe₂* + NH₃ → N–GaMe(NH₂)* + CH₄", "notation": "A star marks what is bound to the surface. The atoms before a grafted atom count the surface's hydrogens that its ligands have taken, and it may be bonded to more. Me is methyl.", "molecules": ["GaMe₃, trimethylgallium (TMGa)", "NH₃, ammonia", "CH₄, methane"], "structure_from": "r²SCAN+rVV10 in our DFT code relaxed it, after a search with a learned potential. In that functional the step's energy is -0.78 eV, where a negative one is downhill. That doesn't show that the step occurs, and the product may have lower forms.", "series": ["Core levels after a step on several surfaces: first GaMe₃ binds at X–H and loses Me as CH₄; and in this step NH₃ replaces the grafted group's Me with NH₂, releasing CH₄, changing the surface", "Core levels after a step on GaN(10-10), with one NH₂ on each top Ga and one H on each top N: first GaL₃ binds at N–H and loses L as HL; and in this step NH₃ replaces the grafted group's L with NH₂, releasing HL, changing the ligand L", "Core levels after a step on GaN(10-10), with one NH₂ on each top Ga and one H on each top N: first GaMe₃ binds at N–H and loses Me as CH₄; and in this step HY replaces the grafted group's Me with Y, releasing CH₄, changing the molecule HY"], "slab": "The slab was cut from the bulk crystal, with 4 bilayers and the same ending on its back. That and the lowest 2 bilayers are held. The best arrangements from annealing with the learned potential PET-MAD-S were at most 0.01 eV lower in DFT. Here its cell has 49 Ga, 61 N, 40 H and C in all, on 0.99 nm², which makes 1.01 of the added species per nm².", "definition": "A binding energy is the energy that takes one electron out of that atom's core shell, with the other electrons relaxed and the nuclei held, as in the main line of an X-ray photoelectron spectrum (XPS). It counts from the clean face's vacuum level, with the substrate's own lines held where they are on the clean face, as spectra are aligned in practice. A measured spectrum counts from the sample's Fermi level, and so lies several eV lower, so it's the distances between the lines here, the substrate's included, that compare with one. A shift is this line less the other, so that a positive one is a higher binding energy. Its initial-state part is the change in the depth of the shell's Kohn–Sham level without a hole, and its final-state part is the rest, which is negative where the hole is better screened. Satellites, multiplets and vibrations are left out.", "method": "Plane-wave PAW DFT in VASP 6.6.1, in r²SCAN, HSE06 and PBEsol, all on that one structure, with a cutoff of 450 eV, real-space projectors, Gaussian smearing of 0.05 eV, the Γ point, and the Coulomb kernel cut off across the vacuum. The PAW files are Ga_d, N_GW, H and C. Each energy is the difference of two self-consistent total energies, with and without the hole (ΔSCF). The hole is spherical and has no spin, and the rest of the core is frozen. The runs have no spin. The electron leaves the slab. Our own classical correction turns the thin slab, with a hole in every cell, into a thick solid with one hole. It treats the hole as a charge in a layered dielectric (after Komsa and Pasquarello, Phys. Rev. Lett. 110, 095505, 2013), whose permittivity is the slab's own answer to a field in r²SCAN. With a hole the bands' fillings are held, with few or no empty bands, so VASP's warnings of too few bands and of their order are expected. The energy is minimised until a step gains under 3 meV, or for at most 16 steps (twice, if those still gain over 30), in PBEsol from the ground state's orbitals, and then in each other functional from the last one's. That aims at the state which grows out of the ground state, though where the hole pulls an empty level down, electrons can drift into it. Charges are Bader's, from critic2, and count the hole's own. They're only a rough guide to a shift, since a hole makes its atom's basin swell, and the border between two atoms of one element moves easily. So a species' gain of Bader electrons overstates what the hole draws from the slab, most of all where its atom is bonded to the surface. A bond here is a distance within about 0.4 Å of the sum of two covalent radii.", "scale": "The calculation gives only differences, so each functional is made to match one measured line of each element, which no shift depends on: Ga 2p3/2 at 1116.4 eV from the Fermi level in gallium (as given by the X-Ray Data Booklet), with HSE06 made to match r²SCAN on GaMe3 gas instead; N 1s at 405.52 eV in NH3 gas (as given by Jana and Herbert, 2023); C 1s at 290.84 eV in CH4 gas (as given by Wang and Chong, 2025). ", "known_errors": "Our lab check was on OH, water and small molecules on oxides, half of them on TiO₂. r²SCAN missed 14 measured shifts between two lines of one element in one sample by 0.30 eV on average, or 11% of their mean size (HSE06 by 0.31 eV and PBEsol by 0.29 eV), and by 1.1 at most, and had the right sign in 14 of the 14 of 0.2 eV or more. It missed 4 distances between lines of unlike elements by 0.34 eV on average, or 0.16% (HSE06 by 0.26 eV and PBEsol by 0.53 eV), and by 0.5 at most. That met our own marks. It had no case like this one, with such a species on this sort of substrate, so these values' errors may be larger. The scale of Ga is set in a metallic crystal, and carries over to other materials less well. On such scales r²SCAN's binding energies of gases were off from measurements by -0.1 to +0.1 eV for Sn, -1.2 to -0.3 eV for Ti, -1.1 to -0.3 eV for Cr, +0.3 to +0.4 eV for Fe and +0.2 to +0.9 eV for Co (at most 0.3%), and no other element was tested. A distance between such a line and another element's has that error too, and shifts between like compounds should be surer. On the molecules by which we chose the PAW files, r²SCAN's shifts differed on average from those of all-electron PySCF, whose whole core relaxes, by 0.04 eV for Ga (2%; 4 molecules; 0.29 eV in the final-state part alone), 0.04 eV for N (1%; 8 molecules; 0.02 eV in the final-state part alone) and 0.05 eV for C (1%; 10 molecules; 0.03 eV in the final-state part alone). In tests on a few insulators and semiconductors, a line moved by 0.03 eV on average and 0.16 at most with the holes twice as far apart, at the same coverage (21 holes, in PBEsol); by 0.03 eV on average and 0.10 at most with a thicker slab (9 holes, in PBEsol); by 0.01 eV on average and 0.08 at most with a finer k-mesh (15 holes, in PBEsol); by 0.03 eV on average and 0.13 at most with a cutoff of 600 eV and exact projectors (9 holes, in r²SCAN). Between our thin slabs of one compound, the distance of the substrate's own lines from each other varies by up to about 0.4 eV (0.7 in SrTiO₃). No shift of a surface species from a free molecule was checked against measurements, and such a one also has the error of the face's vacuum level. The lines are for this coverage, and include the field of the species in the other cells. In three PBEsol tests outside metals, a quarter of the coverage moved a line by 0.14 to 0.37 eV, or 14 to 27% of the species' change to the vacuum level. A line also depends on its structure: bonds 0.02 Å shorter moved one molecule's Hf 4f by 0.22 eV.", "substrate": {"about": "Its own lines are of a hole on one atom near the clean slab's middle, which is only 6 Å under its outermost atoms, moved by their initial-state shifts to the mean of that element's atoms there.", "binding_energy_eV": {"Ga 2p3/2": {"r²SCAN": 1121.02, "HSE06": 1121.1, "PBEsol": 1120.82}, "N 1s": {"r²SCAN": 401.07, "HSE06": 401.18, "PBEsol": 401.23}}, "electronic_permittivity_in_the_slab's_middle_in_r²SCAN": 5.3, "change_of_the_vacuum_level_from_the_clean_face's_in_r²SCAN_eV": -0.07}, "lines": [{"line": "Ga 2p3/2", "atom": "Ga1", "which_is": "Ga in CH5GaN, bonded to N and C, and to 2 N of the surface", "atoms_like_it_with_itself": 1, "bond_lengths_ang": {"N": [1.92], "C": [1.98], "surface N": [1.97, 1.99]}, "height_over_the_clean_face's_outermost_heavy_atom_ang": 0.2, "binding_energy_eV": {"r²SCAN": 1121.09, "HSE06": 1121.15, "PBEsol": 1120.93}, "shifts": [{"from": "the substrate's own line", "eV": {"r²SCAN": 0.07, "HSE06": 0.05, "PBEsol": 0.11}, "initial-state_part_in_r²SCAN_eV": -0.31, "final-state_part_in_r²SCAN_eV": 0.38}, {"from": "free GaMe3's Ga bonded to 3 C", "eV": {"r²SCAN": -2.07, "HSE06": -2.01, "PBEsol": -2.15}, "initial-state_part_in_r²SCAN_eV": -0.68, "final-state_part_in_r²SCAN_eV": -1.39}], "in_r²SCAN": {"bader_charge_without_and_with_the_hole_e": [1.53, 1.85], "species'_gain_of_bader_electrons_with_the_hole": 0.37, "correction_for_the_hole's_images_already_included_eV": 3.76}}, {"line": "N 1s", "atom": "N2", "which_is": "N in CH5GaN, bonded to 2 H and Ga", "atoms_like_it_with_itself": 1, "bond_lengths_ang": {"H": [1.02, 1.02], "Ga": [1.92]}, "hydrogen_bonds": ["accepted from N, 2.17 Å from the H", "accepted from N, 2.13 Å from the H"], "height_over_the_clean_face's_outermost_heavy_atom_ang": 0.8, "binding_energy_eV": {"r²SCAN": 402.02, "HSE06": 402.08, "PBEsol": 402.07}, "shifts": [{"from": "the substrate's own line", "eV": {"r²SCAN": 0.95, "HSE06": 0.89, "PBEsol": 0.83}, "initial-state_part_in_r²SCAN_eV": -0.54, "final-state_part_in_r²SCAN_eV": 1.49}, {"from": "free NH3's N bonded to 3 H", "eV": {"r²SCAN": -3.49, "HSE06": -3.44, "PBEsol": -3.45}, "initial-state_part_in_r²SCAN_eV": -0.64, "final-state_part_in_r²SCAN_eV": -2.85}], "in_r²SCAN": {"bader_charge_without_and_with_the_hole_e": [-1.38, -1.27], "species'_gain_of_bader_electrons_with_the_hole": 0.24, "correction_for_the_hole's_images_already_included_eV": 3.87}}, {"line": "C 1s", "atom": "C3", "which_is": "C in CH5GaN, bonded to 3 H and Ga", "atoms_like_it_with_itself": 1, "bond_lengths_ang": {"H": [1.09, 1.09, 1.09], "Ga": [1.98]}, "height_over_the_clean_face's_outermost_heavy_atom_ang": 1.4, "binding_energy_eV": {"r²SCAN": 288.16, "HSE06": 288.22, "PBEsol": 288.2}, "shifts": [{"from": "free GaMe3's C bonded to 3 H and Ga", "eV": {"r²SCAN": -1.42, "HSE06": -1.38, "PBEsol": -1.48}, "initial-state_part_in_r²SCAN_eV": -0.01, "final-state_part_in_r²SCAN_eV": -1.41}], "in_r²SCAN": {"bader_charge_without_and_with_the_hole_e": [-0.39, -1.2], "species'_gain_of_bader_electrons_with_the_hole": 0.21, "correction_for_the_hole's_images_already_included_eV": 3.95}}, {"line": "N 1s", "atom": "N4", "which_is": "surface N bonded to 2 H and Ga, and to Ga of the species", "atoms_like_it_with_itself": 1, "bond_lengths_ang": {"H": [1.02, 1.02], "Ga": [1.93], "species Ga": [1.99]}, "hydrogen_bonds": ["donated to N, 2.16 Å from the H", "donated to N, 2.16 Å from the H"], "height_over_the_clean_face's_outermost_heavy_atom_ang": 0.0, "binding_energy_eV": {"r²SCAN": 402.6, "HSE06": 402.69, "PBEsol": 402.59}, "shifts": [{"from": "the substrate's own line", "eV": {"r²SCAN": 1.53, "HSE06": 1.5, "PBEsol": 1.36}, "initial-state_part_in_r²SCAN_eV": 0.32, "final-state_part_in_r²SCAN_eV": 1.21}], "in_r²SCAN": {"bader_charge_without_and_with_the_hole_e": [-1.44, -1.36], "correction_for_the_hole's_images_already_included_eV": 3.68}}, {"line": "N 1s", "atom": "N5", "which_is": "surface N bonded to 3 Ga, and to Ga of the species", "atoms_like_it_with_itself": 1, "bond_lengths_ang": {"Ga": [1.93, 1.94, 1.95], "species Ga": [1.97]}, "height_over_the_clean_face's_outermost_heavy_atom_ang": -1.7, "binding_energy_eV": {"r²SCAN": 401.12, "HSE06": 401.25, "PBEsol": 401.3}, "shifts": [{"from": "the substrate's own line", "eV": {"r²SCAN": 0.05, "HSE06": 0.07, "PBEsol": 0.06}, "initial-state_part_in_r²SCAN_eV": -0.05, "final-state_part_in_r²SCAN_eV": 0.1}], "in_r²SCAN": {"bader_charge_without_and_with_the_hole_e": [-1.61, -1.35], "correction_for_the_hole's_images_already_included_eV": 3.52}}], "agreement_of_the_functionals": {"shifts_whose_sign_they_agree_on": 5, "shifts_whose_sign_they_disagree_on": 0, "other_shifts_within_0.1_eV_of_zero_in_one_or_more": 2, "their_mean_span": "0.09 eV, or 7% of the shifts' mean size"}, "clean_face's_top_atoms'_binding_energies_in_r²SCAN_eV": ["N bonded to 2 H and Ga, 0.0 Å deep: 401.96", "Ga bonded to 4 N, 1.7 Å deep: 1121.12", "N bonded to H and 3 Ga, 1.8 Å deep: 401.97", "N bonded to 4 Ga, 2.7 Å deep: 401.12", "Ga bonded to 4 N, 2.7 Å deep: 1121.24"], "structure": {"about": "In Å, with z along the outward normal. The atoms with lines are numbered, and the rest of the species and the slab's nearest atoms follow.", "cell_ang": [[10.845, 0.0, 0.0], [-4.937, 9.095, 0.0], [0.0, 0.0, 26.0]], "atoms": ["Ga1 0.00 0.00 0.00", "N2 -1.37 -1.16 0.67", "C3 1.53 0.27 1.23", "N4 -0.92 1.76 -0.14", "N5 0.29 -0.50 -1.89", "H 1.21 0.98 2.00", "H 2.44 0.68 0.78", "H 1.80 -0.66 1.73", "H -1.15 -2.15 0.57", "H -1.50 -1.02 1.67", "H -0.30 2.46 0.29", "H -1.83 1.71 0.32", "Ga 1.34 0.80 -2.85", "Ga -1.25 2.32 -1.96", "Ga -1.39 -0.69 -2.84", "Ga 1.23 -2.22 -1.90", "H 2.94 1.29 -1.05", "H -3.18 -0.10 0.30", "H -2.59 -1.74 -1.03", "H 3.78 -1.07 0.54", "H -0.25 -4.20 0.16", "H 1.09 -2.59 0.57", "H -1.86 -4.40 0.51", "H 2.33 2.99 0.33", "N -1.15 -4.48 -0.21", "H 2.62 -2.73 0.05", "N 3.09 0.99 -2.01", "N -2.49 -2.05 -2.00", "Ga -1.55 -3.77 -1.91", "N -3.71 0.70 -0.05", "N 1.65 -2.95 -0.20", "N 4.44 -1.36 -0.17", "N 1.55 3.52 -0.04", "N 0.46 2.53 -2.85"]}, "run_times": ["the ground state of a slab in VASP, in PBEsol and then r²SCAN and then HSE06, with its answer to a field (151 atoms): 1,925 s on 16 vCPUs (AMD EPYC).", "a core hole of a slab in VASP, in PBEsol and then r²SCAN and then HSE06, 5 runs (151 atoms): 1,151 to 1,993 s each on 16 vCPUs (AMD EPYC, Intel Xeon)."]}